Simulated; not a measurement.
{"material": "amorphous As₃₇Te₄₀Se₂₃", "nominal_atomic_percent": {"As": 37.0, "Se": 23.0, "Te": 40.0}, "how_its_cells_were_made": "A learned potential (a NEP) cooled 6 melts of about 99 atoms (starting temperature 1200 K) at 0.7 K/ps, under 0.3 GPa, and another, PET-MAD, annealed them. VASP, in r²SCAN+rVV10 without spin, then relaxed each glass's atoms and volume at 0 K. The melts were cooled under a load, which was chosen to bring six trial glasses near their measured densities. So fast a quench leaves more disorder than a real glass has, and the composition may really crystallise or unmix.", "cell": "Number 1 of 6. One cell's values scatter about the glass's.", "atoms_in_the_cell": {"As": 36, "Se": 22, "Te": 39}, "structure": {"method": "A learned potential's quench, last relaxed in r²SCAN+rVV10 by our DFT code.", "cubic_cell_side_angstrom": 14.55, "positions_angstrom": {"As": [[12.02, 14.18, 5.62], [2.38, 8.59, 5.96], [6.95, 11.66, 5.73], [2.13, 5.14, 14.04], [4.08, 4.32, 12.59], [8.44, 3.34, 2.52], [12.5, 9.61, 1.7], [12.95, 0.06, 7.88], [1.05, 0.03, 2.37], [6.84, 0.45, 14.47], [7.83, 1.28, 11.12], [4.59, 4.92, 6.75], [4.38, 11.13, 7.75], [9.59, 1.17, 8.58], [11.98, 13.43, 1.52], [5.79, 13.2, 2.68], [0.66, 12.8, 4.1], [4.1, 11.39, 2.33], [9.22, 9.11, 2.8], [9.34, 0.66, 14.36], [2.46, 8.98, 0.29], [8.9, 10.11, 8.41], [13.12, 5.63, 9.89], [5.74, 7.1, 11.01], [13.39, 4.8, 14.29], [12.79, 7.06, 6.4], [2.69, 7.71, 2.44], [1.04, 0.16, 5.67], [14.51, 9.39, 3.13], [12.29, 2.46, 1.93], [9.72, 7.06, 0.16], [13.97, 3.02, 12.6], [9.16, 7.06, 9.85], [11.67, 2.63, 11.63], [11.02, 13.78, 9.1], [3.81, 13.53, 7.06]], "Se": [[9.06, 9.37, 0.36], [9.1, 11.96, 6.87], [9.13, 1.0, 2.23], [13.07, 5.67, 4.49], [5.92, 13.85, 5.89], [0.4, 4.61, 11.07], [14.35, 3.64, 1.75], [13.57, 1.28, 4.69], [11.18, 4.01, 0.38], [7.69, 14.32, 9.23], [7.8, 12.16, 3.54], [12.88, 0.74, 0.25], [4.82, 9.19, 14.27], [8.39, 8.55, 11.67], [0.31, 7.17, 2.38], [6.14, 0.01, 12.22], [2.24, 10.01, 7.97], [11.05, 10.67, 3.25], [6.39, 12.71, 0.4], [4.88, 8.55, 5.98], [10.46, 7.05, 2.49], [1.58, 7.38, 13.32]], "Te": [[2.74, 13.75, 0.54], [2.91, 2.02, 12.02], [12.14, 3.33, 9.15], [11.47, 9.69, 8.75], [11.74, 10.7, 11.36], [1.18, 11.59, 11.95], [7.11, 3.68, 0.26], [5.5, 6.37, 4.75], [8.73, 11.05, 10.97], [3.71, 5.51, 1.54], [6.03, 2.98, 3.54], [2.93, 11.53, 4.68], [6.8, 6.96, 8.63], [4.49, 0.79, 9.01], [9.74, 1.01, 5.95], [2.31, 2.46, 9.2], [14.36, 9.5, 10.92], [9.9, 12.7, 0.09], [11.7, 6.29, 12.01], [13.73, 11.73, 0.61], [2.18, 4.39, 5.72], [1.49, 13.41, 9.81], [1.56, 6.48, 7.45], [13.73, 9.41, 5.67], [11.83, 14.49, 11.48], [6.69, 3.43, 10.18], [14.32, 12.33, 8.0], [9.16, 5.3, 6.11], [5.57, 9.21, 2.25], [11.55, 3.85, 5.47], [6.16, 2.83, 6.31], [9.16, 4.93, 11.39], [3.99, 9.1, 11.14], [10.23, 7.83, 5.85], [2.74, 1.29, 4.0], [3.46, 1.82, 0.43], [3.59, 5.64, 10.42], [7.17, 6.42, 0.44], [5.1, 11.44, 10.24]]}}, "density": {"method": "The volume that VASP's r²SCAN+rVV10 gave after the learned potential's quench.", "known_error": "It was about 4% under the measured density in 32 chalcogenide glasses and films.", "g_per_cm3": 5.07}, "thermal_conductivity": {"method": "Calculated by the harmonic theory of Allen and Feldman, in r²SCAN+rVV10 without spin, by our plane-wave PAW DFT code. That relaxed the cell's atoms again at its volume, to 0.003 eV/Å, and found its force constants by perturbation theory, at 300 eV and Γ. They were interpolated to 4×4×4 wavevectors. The long-ranged forces of the Born charges are left out in this cell, where the filled and empty levels at that k-point, which may be a defect's, lie within 0.5 eV, and the levels there are smeared by 0.05 eV. A mode's diffusivity sums its couplings to the others by the heat flux, and we gave that sum's delta function a Gaussian's standard deviation of 0.32 meV, which is four spacings of the lower half of the modes. The modes have Bose–Einstein statistics, and the structure is frozen at every temperature. Anharmonicity, the long free paths of sound waves, any electrons' heat and a film's interfaces are left out.", "known_error": "It usually reads low, and it failed its check on changes. For about 35 chalcogenide glasses and films at room temperature, it gave a median of about 0.75 of the measured value, and 0.6 to 1.15 for eight in ten. Most bulk selenides read about 0.7, as did Ge₂Sb₂Te₅, the best-measured film, while one laboratory's films and two Te-rich glasses mostly read high. It followed the changes among bulk Ge–Ga–Se glasses, but among like tellurides it did worse than assuming none. Other temperatures are unchecked, and many such glasses soften or crystallise below 600 K.", "at_300_k_w_per_m_k": 0.128, "along_x_y_and_z_at_300_k_w_per_m_k": [0.129, 0.133, 0.122], "by_temperature_w_per_m_k": {"100 K": 0.121, "150 K": 0.125, "200 K": 0.127, "250 K": 0.128, "300 K": 0.128, "400 K": 0.129, "500 K": 0.129, "600 K": 0.129}}, "run_times": ["r²SCAN+rVV10 relaxation, perturbation theory and Allen–Feldman sums in our DFT code (97 atoms): 957 s on 16 vCPUs (AMD EPYC)."]}